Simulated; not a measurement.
{"formula": "La6Zn5Si", "space_group": "Cmmm", "property": "orbital make-up of the electronic states", "method": {"name": "r²SCAN, with Löwdin's projections of the states", "program": "our DFT code", "known_error": "In our tests on 61 crystals, our DFT code and VASP agreed within 0.05 eV on a centre and 1 point on a share nine times in ten, but another choice of orbitals often changes a share by 10 to 60% of itself, and typically moves a centre by 0.1 eV, or by 0.3 for an early metal's d and 0.7 for a metal's p."}, "notes": ["Our DFT code projects the states on free atoms' orbitals, made orthogonal by Löwdin's method, and our own script averages over energy, so counts and shares are approximate.", "A shell's centre is the mean energy of the middle 80% of its filled states, over all its element's atoms, and its marks are the means around their 10% and 90% points. Its count includes its share of the bonds, so a formally empty shell has one too.", "In our tests against measurement (in arXiv:1505.05245 and arXiv:2007.11150), r²SCAN put the d states of Zn and Cd 1.6 to 3.2 eV too high.", "Energies are from the Fermi level, and states are counted down to −12 eV, or −17 for La 5d, Zn 3d and Si 3p. A shell may have gaps between its marks, so its centre is a mean and needn't be a level. Weight in a distant band can pull a mark far out, and the centre too.", "Densities of states are of both spins, and are converged to about 5%, except beside narrow peaks and in dips. Those at the Fermi level are averaged over about 0.1 eV, so beside a steep edge they take in its tail.", "The rest of the states lies in shells that aren't named, such as most elements' outer s, or in no orbital, as between the atoms. Most metals' empty p shells aren't projected on, so their neighbours' counts and shares take in part of that weight.", "The d shell of La is wide enough to take in part of the neighbours' states, so its weight in the filled states and at the Fermi level can be too high.", "The f shell of La is empty in the free atom, so its count is mixed in from other states, and its weight in the filled states and at the Fermi level depends much on the projection."], "structure": {"cell": {"a": 5.283, "b": 15.947, "c": 7.498}, "sites": [["La", "4k", 0, 0, 0.2631], ["La", "8n", 0, 0.3379, 0.2522], ["Zn", "2b", 0.5, 0, 0], ["Zn", "4i", 0, 0.1683, 0], ["Zn", "4j", 0, 0.1786, 0.5], ["Si", "2c", 0.5, 0, 0.5]], "relaxed_in": "r²SCAN", "starting_structure": "a calculated one from the Alexandria database"}, "values": {"filled_shells": {"La 5d": {"electrons_per_atom": 2.6, "centre_eV": -1.66, "lower_mark_eV": -4.7, "upper_mark_eV": -0.2}, "La 4f": {"electrons_per_atom": 0.2, "centre_eV": -0.98, "lower_mark_eV": -3.8, "upper_mark_eV": -0.1}, "Zn 3d": {"electrons_per_atom": 9.9, "centre_eV": -7.19, "lower_mark_eV": -7.3, "upper_mark_eV": -7.1}, "Si 3p": {"electrons_per_atom": 2.9, "centre_eV": -1.78, "lower_mark_eV": -2.9, "upper_mark_eV": -0.6}}, "states_at_the_fermi_level_per_eV_per_atom": 0.83, "mean_states_per_eV_per_atom_in_ranges_from_the_fermi_level": {"−1.5 to 0 eV": 0.77, "−0.3 to 0 eV": 0.93, "0 to 0.3 eV": 0.88, "0 to 1.5 eV": 1.01}, "shares_at_the_fermi_level_percent": {"La 5d": 69, "La 4f": 8, "Si 3p": 5, "Zn 3d": 1, "the rest": 18}, "states_at_the_fermi_level_per_eV_per_atom_of_its_element": {"La 5d": 1.14, "La 4f": 0.13, "Zn 3d": 0.014, "Si 3p": 0.46}}, "ground_state": {"method": "r²SCAN", "program": "our DFT code", "energy_above_hull_meV_per_atom": 30, "magnetic_order": "none"}, "notes_on_the_results": {"notes": ["Within 1.5 eV of the Fermi level the density of states, per eV and atom and averaged over about 0.1 eV, is highest (1.76) at +1.20 eV. Within 1.5 eV of the Fermi level it is lowest (0.32) at +0.55 eV."]}, "run_times": {"this_property": ["Our DFT code, r²SCAN single point with density of states (12 atoms, 245 k-points, 1,521-point k-mesh for the density of states): 47 s on 16 vCPUs (AMD EPYC)."]}}